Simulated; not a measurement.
{"series": "RuCl2(CO)3*, on the clean faces of conductors", "what_changes": "the face", "about": "These values are gathered from the members' own records, and the series may have further members that aren't given here. A pair of members is compared in the methods that have both. The methods disagree on it if two put it in opposite orders, each by more than any stated margin, and it's otherwise too close to tell if one is within that margin. Signs are counted likewise. A percentage is null where the mean size is within the margin. Agreement between methods doesn't show that they're right.", "quantities": [{"quantity": "the energy of RuCl2(CO)3(g) → RuCl2(CO)3*, in eV", "methods_and_checks": ["Plane-wave PAW DFT. rev-vdW-DF2 made the structures and vibrations, from starts that learned potentials proposed, and r²SCAN+rVV10, optB88-vdW and RPBE are single points on those structures. optB88-vdW is close kin to rev-vdW-DF2, so their agreement shows little, and RPBE has no dispersion, so it binds large fragments too weakly. A star marks what is adsorbed. Each fragment is alone in its cell on a clean face, where a film that grows is crowded and rough. Energies are electronic, with no zero-point energy unless they say so. Against 9 binding energies of H, O and small molecules on Ru, Rh and Ir, derived from measurements, the mean absolute error was 0.33 eV (29% of the mean size) in rev-vdW-DF2, 0.49 (43%) in r²SCAN+rVV10, 0.33 (29%) in optB88-vdW and 0.29 (25%) in RPBE. In rev-vdW-DF2, all of them were too strong. RPBE's error is mostly that of NH₃ and two alkanes, which it binds too weakly or not at all. In rev-vdW-DF2, 7 differences between them of over 0.2 eV (0.61 on average) were 25% off, and 100% had the right sign. So rev-vdW-DF2 missed our pass mark (0.2 eV and 25%, with differences under 50% off and 85% right in sign). Trends between faces are barely tested. No measured case had a halogen, a precursor or a large ligand, or was on Mo or a compound. In all 26 whole reactions that were checked against tabulated enthalpies (of metal halides, carbonyls and RuO₄), all four methods put the way from the gaseous precursor to the film too far uphill, by a mean 1.6 to 1.9 eV a molecule (47% to 57% of the mean size). Their spread doesn't show this error, and how it's shared among the steps is unknown."], "members": [{"member": "CsCl-type RuSi(110)", "rev-vdW-DF2": -3.15, "r²SCAN+rVV10": -3.37, "optB88-vdW": -3.1, "RPBE": -1.18}, {"member": "Ru(0001)", "note": "In DFT 1 of its 5 starts didn't stay whole, and the lowest of those became RuCl(CO)3* + Cl*, so this minimum may be a high and short-lived one, whose energy is no guide to how strongly the face binds it.", "rev-vdW-DF2": -4.84, "r²SCAN+rVV10": -5.38, "optB88-vdW": -4.75, "RPBE": -2.7}, {"member": "RuAl(100)", "note": "In DFT 2 of its 5 starts didn't stay whole, and the lowest of those became Ru(CO)3* + 2 Cl*, so this minimum may be a high and short-lived one, whose energy is no guide to how strongly the face binds it.", "rev-vdW-DF2": -4.45, "r²SCAN+rVV10": -4.58, "optB88-vdW": -4.62, "RPBE": -3.24}, {"member": "RuAl(110)", "rev-vdW-DF2": -4.9, "r²SCAN+rVV10": -5.56, "optB88-vdW": -4.66, "RPBE": -2.7}], "agreement": {"margin": 0.05, "all methods but RPBE": {"on_each_member's_sign": {"agree": 4, "disagree": 0}, "on_each_pair's_order": {"agree": 4, "disagree": 1, "too_close_to_tell": 1}}, "all methods": {"on_each_member's_sign": {"agree": 4, "disagree": 0}, "on_each_pair's_order": {"agree": 3, "disagree": 3}}, "r²SCAN+rVV10 against rev-vdW-DF2": {"on_each_member's_sign": {"agree": 4, "disagree": 0}, "on_each_pair's_order": {"agree": 6, "disagree": 0}, "mean_difference": -0.387, "mean_absolute_difference_as_percent_of_the_mean_size": 8.9, "mean_absolute_difference_in_changes_between_members_as_percent_of_their_mean_size": 33.9}, "optB88-vdW against rev-vdW-DF2": {"on_each_member's_sign": {"agree": 4, "disagree": 0}, "on_each_pair's_order": {"agree": 4, "disagree": 1, "too_close_to_tell": 1}, "mean_difference": 0.0525, "mean_absolute_difference_as_percent_of_the_mean_size": 3.2, "mean_absolute_difference_in_changes_between_members_as_percent_of_their_mean_size": 22.5}, "RPBE against rev-vdW-DF2": {"on_each_member's_sign": {"agree": 4, "disagree": 0}, "on_each_pair's_order": {"agree": 3, "disagree": 2, "too_close_to_tell": 1}, "mean_difference": 1.88, "mean_absolute_difference_as_percent_of_the_mean_size": 43.4, "mean_absolute_difference_in_changes_between_members_as_percent_of_their_mean_size": 55.7}}}]}